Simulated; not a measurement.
{"formula": "KHC4O4F2", "space_group": "Pbcm", "property": "Bader charges", "method": {"name": "r²SCAN+rVV10, with Bader's analysis of the density", "program": "our DFT code", "known_error": "In our tests on over 100 crystals, our DFT code's and VASP's mean charges of an element differed by 0.01 e in the median, and by about 0.3 e at most, in perchlorates, where our DFT code's match a calculation with all the electrons."}, "notes": ["Sites are numbered by element in the order of the structure's list, and are given only where an element's atoms differ by 0.05 e or more.", "A Bader charge is not an oxidation state: in a salt it's usually smaller, and in an alloy it also counts how the atoms share the space.", "Our own script averages the atoms' charges, and gives any maximum of the density on a bond between two like atoms of a non-metal or metalloid to those atoms.", "The remaining notes are on the crystal's structure and ground state.", "The gap in r²SCAN+rVV10 is typically 20 to 30% too narrow, by our tests."], "values": {"mean_charges_e": {"K": 0.9, "H": 0.65, "C": 1.19, "O": -1.25, "F": -0.67}, "charges_of_unlike_sites_e": {"C1": 0.59, "C2": 1.8}, "mean_basin_volumes_Å3": {"K": 19.5, "H": 1.1, "C": 6.4, "O": 16.4, "F": 14.0}}, "structure": {"cell": {"a": 4.547, "b": 8.014, "c": 15.363}, "sites": [["K", "4c", 0.21, 0.25, 0], ["H", "4d", 0.4446, 0.185, 0.25], ["C", "8e", 0.1492, 0.5023, 0.2063], ["C", "8e", 0.3375, 0.5943, 0.1428], ["O", "8e", 0.2785, 0.5788, 0.065], ["O", "8e", 0.4508, 0.1842, 0.1722], ["F", "8e", 0.0504, 0.5949, 0.6673]], "relaxed_in": "r²SCAN+rVV10", "starting_structure": "a measured one from the Crystallography Open Database"}, "ground_state": {"method": "r²SCAN+rVV10", "program": "our DFT code", "energy_above_hull_meV_per_atom": 270, "magnetic_order": "none"}, "run_times": {"this_property": ["Our DFT code, r²SCAN+rVV10 single point with Bader charges (48 atoms, 72 k-points): 30 s on 16 vCPUs (AMD EPYC)."]}}